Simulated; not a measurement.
{"material": "amorphous Sr₀.₆Zn₀.₄O₁ on monolayer MoSe₂", "family": "amorphous insulators on monolayer channels", "design": {"channel": "MoSe2", "host": "Sr", "guest": "Zn", "share": 0.4, "nitrogen": 0}, "what": "one cell of amorphous Sr₀.₆Zn₀.₄O₁", "formula": "Sr34Zn23O57", "method": "Quenched from the melt with the learned potential PET-MAD, which also gave the vibrations, and relaxed with its cell in r²SCAN (our DFT code). The gap with vibrations is from one snapshot, so its difference from the gap at rest is noisy. A gap is at Γ. It passes over one filled level for every 20 anions, and up to as many empty ones that are spread over fewer than ten atoms. The optical permittivity is from r²SCAN in VASP.", "check_against_measurements": {"summary": "This method failed its check, against 20 barriers for holes by photoemission on MoS₂ and WS₂ of one or more layers. A change of insulator was 1.31 eV off (root mean square), where 0.5 was allowed and predicting no change gives 1.28. The values were 1.0 eV off, and the worst, one each of TiO₂ and ZnO, 2.5 eV. Three changes of channel on silica were 0.95 eV off, against 0.57. Six conduction edges by internal photoemission were from 0.4 eV too low to 1.4 eV too high. These figures are from before hydrogen was tethered to the anions in the melt. The channel's gap, which the barrier for electrons subtracts, is unchecked, as are the density, the permittivity and the bonds.", "properties": {}}, "caveats": ["By our own rule, a cell is partly crystallised if its cations' strongest Bragg peak is over half a perfect crystal's. Glassy ones have 0.15 to 0.4 of it, and some lie between.", "The hybrid's gaps of these glasses can miss those of real films by about 2 eV either way. Silica's is 9.9 eV against a measured 8.9 (Afanas'ev and Stesmans, 2000)."], "quench_ps": 13.8, "partly_crystallised": false, "density_g_cm3": 4.731, "optical_permittivity_zz": 3.548, "gap_ev": {"r2scan": 2.204, "hse06": 3.228, "dielectric_dependent_pbe0": 4.229, "dielectric_dependent_pbe0_with_vibrations": 3.82}, "cations": {"Sr": {"anions_around": 5.588, "median_bond_angstrom": 2.544}, "Zn": {"anions_around": 3.565, "median_bond_angstrom": 1.948}}, "largest_force_left_ev_angstrom": 0.031, "structure_from_learned_potential": {"lattice_angstrom": [[12.47, 0.0, 0.0], [0.0, 12.47, 0.0], [0.0, 0.0, 12.47]], "sites_fractional": [["O", 0.0749, 0.8123, 0.0742], ["Sr", 0.5545, 0.3235, 0.0017], ["O", 0.1267, 0.8152, 0.8375], ["O", 0.9724, 0.1468, 0.5965], ["Sr", 0.0296, 0.4392, 0.1504], ["O", 0.2208, 0.9598, 0.6117], ["Zn", 0.8318, 0.2736, 0.8041], ["Zn", 0.6431, 0.882, 0.0482], ["Sr", 0.9613, 0.1588, 0.226], ["Zn", 0.4463, 0.1009, 0.0471], ["O", 0.6423, 0.5542, 0.824], ["Sr", 0.2585, 0.8276, 0.4616], ["O", 0.0324, 0.4802, 0.3351], ["Zn", 0.0107, 0.472, 0.7001], ["O", 0.5353, 0.6187, 0.2058], ["Zn", 0.5913, 0.4243, 0.7763], ["Sr", 0.9924, 0.7698, 0.701], ["Sr", 0.1673, 0.3707, 0.4132], ["O", 0.6916, 0.3129, 0.8412], ["Zn", 0.1434, 0.7187, 0.1828], ["O", 0.6812, 0.9881, 0.7173], ["O", 0.4823, 0.2906, 0.3922], ["Zn", 0.8689, 0.2571, 0.5937], ["Zn", 0.2343, 0.568, 0.5668], ["O", 0.1629, 0.7031, 0.5865], ["Sr", 0.608, 0.1796, 0.6984], ["Zn", 0.2898, 0.5887, 0.0298], ["O", 0.1197, 0.0802, 0.8238], ["Sr", 0.799, 0.8588, 0.2358], ["O", 0.5099, 0.0177, 0.3895], ["Zn", 0.8927, 0.461, 0.3801], ["Sr", 0.0047, 0.9538, 0.9502], ["O", 0.7874, 0.4061, 0.2915], ["O", 0.7995, 0.9353, 0.9659], ["O", 0.3428, 0.0125, 0.0992], ["O", 0.5648, 0.8155, 0.9384], ["O", 0.1072, 0.4538, 0.587], ["Sr", 0.6682, 0.3424, 0.4265], ["Zn", 0.5698, 0.7065, 0.3217], ["O", 0.6623, 0.9743, 0.1642], ["Zn", 0.7844, 0.788, 0.4765], ["Sr", 0.0339, 0.6313, 0.4572], ["Sr", 0.543, 0.6272, 0.0148], ["O", 0.7282, 0.7428, 0.0887], ["Sr", 0.7474, 0.1207, 0.009], ["Sr", 0.2815, 0.8528, 0.9902], ["Zn", 0.7915, 0.9254, 0.8056], ["O", 0.8843, 0.3715, 0.6967], ["O", 0.9577, 0.9778, 0.3029], ["Zn", 0.7579, 0.3389, 0.1519], ["O", 0.4495, 0.768, 0.3883], ["Sr", 0.4357, 0.4364, 0.5487], ["O", 0.3425, 0.668, 0.9193], ["O", 0.1731, 0.5771, 0.1186], ["Sr", 0.2935, 0.1567, 0.7545], ["Sr", 0.1242, 0.0945, 0.4842], ["O", 0.2413, 0.2387, 0.564], ["O", 0.341, 0.5509, 0.6744], ["O", 0.7381, 0.9258, 0.4217], ["Sr", 0.3357, 0.4503, 0.8259], ["Sr", 0.0431, 0.6589, 0.9595], ["O", 0.2591, 0.0016, 0.3579], ["Sr", 0.5621, 0.8806, 0.5155], ["Sr", 0.42, 0.9178, 0.2529], ["O", 0.3265, 0.9604, 0.8242], ["O", 0.9604, 0.5786, 0.7881], ["O", 0.1913, 0.3229, 0.8058], ["Zn", 0.1701, 0.3319, 0.6584], ["Zn", 0.5046, 0.2649, 0.2474], ["O", 0.4544, 0.8266, 0.6715], ["Zn", 0.3106, 0.3635, 0.0763], ["O", 0.934, 0.8055, 0.5133], ["Sr", 0.788, 0.5624, 0.6775], ["Sr", 0.0682, 0.2257, 0.9497], ["O", 0.8537, 0.5486, 0.4966], ["Zn", 0.1745, 0.9455, 0.7664], ["Zn", 0.3674, 0.9519, 0.6641], ["O", 0.5526, 0.1285, 0.9485], ["O", 0.2897, 0.781, 0.1838], ["Sr", 0.3879, 0.1313, 0.4684], ["O", 0.4494, 0.0833, 0.6512], ["Sr", 0.2356, 0.1611, 0.1871], ["Sr", 0.665, 0.078, 0.3247], ["O", 0.8046, 0.756, 0.8103], ["Sr", 0.3544, 0.6203, 0.2786], ["O", 0.8837, 0.2764, 0.0859], ["Sr", 0.5199, 0.97, 0.8339], ["O", 0.6948, 0.7194, 0.5815], ["O", 0.6792, 0.4506, 0.0652], ["O", 0.9139, 0.5612, 0.0602], ["O", 0.6222, 0.4848, 0.5417], ["Sr", 0.8261, 0.0093, 0.5765], ["O", 0.7376, 0.2012, 0.5406], ["O", 0.8973, 0.1567, 0.8626], ["Sr", 0.2956, 0.7294, 0.7397], ["O", 0.1097, 0.2102, 0.3269], ["O", 0.1737, 0.3189, 0.0867], ["O", 0.4104, 0.2481, 0.1271], ["O", 0.4756, 0.3399, 0.7387], ["Zn", 0.7864, 0.7667, 0.9556], ["O", 0.6443, 0.2329, 0.1876], ["O", 0.2939, 0.519, 0.4326], ["Sr", 0.6069, 0.735, 0.7538], ["O", 0.9308, 0.9484, 0.7383], ["O", 0.7214, 0.6979, 0.3505], ["Sr", 0.7514, 0.5786, 0.1889], ["O", 0.0732, 0.0829, 0.0905], ["Zn", 0.9921, 0.8643, 0.3902], ["O", 0.1014, 0.7702, 0.3317], ["Sr", 0.8064, 0.4817, 0.9301], ["Zn", 0.9876, 0.0942, 0.7434], ["Zn", 0.6981, 0.5974, 0.4737], ["Sr", 0.136, 0.9385, 0.2122], ["O", 0.3993, 0.467, 0.0179]]}, "structure_after_r2scan": {"lattice_angstrom": [[12.478, -0.205, 0.199], [-0.205, 12.718, -0.054], [0.199, -0.054, 11.938]], "sites_fractional": [["O", 0.0113, 0.8282, 0.1163], ["Sr", 0.5446, 0.3036, 0.9773], ["O", 0.1364, 0.8387, 0.8676], ["O", 0.0217, 0.2032, 0.6117], ["Sr", 0.0129, 0.4517, 0.1337], ["O", 0.2196, 0.9242, 0.6339], ["Zn", 0.8282, 0.2606, 0.8182], ["Zn", 0.643, 0.8912, 0.0678], ["Sr", 0.9721, 0.1702, 0.2384], ["Zn", 0.4328, 0.0516, 0.9904], ["O", 0.6429, 0.5644, 0.8106], ["Sr", 0.2667, 0.8134, 0.4607], ["O", 0.0219, 0.4617, 0.3335], ["Zn", 0.0219, 0.4794, 0.7124], ["O", 0.5402, 0.6224, 0.2059], ["Zn", 0.5984, 0.4276, 0.7439], ["Sr", 0.0326, 0.8029, 0.6925], ["Sr", 0.1604, 0.3576, 0.4076], ["O", 0.6887, 0.3107, 0.8159], ["Zn", 0.1138, 0.7258, 0.1864], ["O", 0.6923, 0.9847, 0.6741], ["O", 0.506, 0.2796, 0.3968], ["Zn", 0.8941, 0.2852, 0.6117], ["Zn", 0.236, 0.5526, 0.5645], ["O", 0.1671, 0.6867, 0.5792], ["Sr", 0.6168, 0.1594, 0.7022], ["Zn", 0.2694, 0.6284, 0.0439], ["O", 0.1276, 0.0935, 0.8302], ["Sr", 0.8301, 0.8313, 0.2205], ["O", 0.5223, 0.0079, 0.363], ["Zn", 0.8793, 0.4505, 0.375], ["Sr", 0.0036, 0.9648, 0.9617], ["O", 0.7667, 0.3993, 0.2902], ["O", 0.7282, 0.9303, 0.9155], ["O", 0.332, 0.0143, 0.1001], ["O", 0.5022, 0.8644, 0.0216], ["O", 0.1106, 0.442, 0.5888], ["Sr", 0.6753, 0.3461, 0.4583], ["Zn", 0.5771, 0.7058, 0.3306], ["O", 0.7422, 0.978, 0.1489], ["Zn", 0.7767, 0.7842, 0.4729], ["Sr", 0.0271, 0.6111, 0.4667], ["Sr", 0.5244, 0.6499, 0.0117], ["O", 0.7102, 0.7454, 0.0732], ["Sr", 0.7371, 0.1093, 0.0041], ["Sr", 0.301, 0.8523, 0.9905], ["Zn", 0.8053, 0.9322, 0.7668], ["O", 0.9067, 0.375, 0.744], ["O", 0.9909, 0.9922, 0.3839], ["Zn", 0.7563, 0.3266, 0.142], ["O", 0.4519, 0.7638, 0.3912], ["Sr", 0.4096, 0.3946, 0.5503], ["O", 0.3484, 0.6742, 0.9107], ["O", 0.1245, 0.6044, 0.0866], ["Sr", 0.3246, 0.1848, 0.7601], ["Sr", 0.1401, 0.081, 0.4966], ["O", 0.2665, 0.2404, 0.5682], ["O", 0.3466, 0.5536, 0.6737], ["O", 0.7505, 0.9168, 0.407], ["Sr", 0.3213, 0.4652, 0.8455], ["Sr", 0.0054, 0.6846, 0.9591], ["O", 0.2703, 0.981, 0.368], ["Sr", 0.5701, 0.8957, 0.5182], ["Sr", 0.4192, 0.9038, 0.2385], ["O", 0.3512, 0.9883, 0.8415], ["O", 0.9866, 0.608, 0.7703], ["O", 0.1913, 0.3279, 0.8101], ["Zn", 0.1467, 0.3029, 0.6597], ["Zn", 0.52, 0.2686, 0.2394], ["O", 0.4454, 0.823, 0.6753], ["Zn", 0.3039, 0.3887, 0.1078], ["O", 0.9189, 0.7637, 0.5302], ["Sr", 0.8109, 0.6381, 0.6915], ["Sr", 0.0641, 0.238, 0.9529], ["O", 0.8328, 0.5182, 0.511], ["Zn", 0.1963, 0.9667, 0.7952], ["Zn", 0.3707, 0.9559, 0.671], ["O", 0.5498, 0.1122, 0.9118], ["O", 0.2773, 0.753, 0.1686], ["Sr", 0.3973, 0.1208, 0.4464], ["O", 0.4574, 0.0762, 0.6293], ["Sr", 0.2457, 0.1686, 0.1673], ["Sr", 0.6808, 0.0739, 0.3056], ["O", 0.8655, 0.7871, 0.8176], ["Sr", 0.3627, 0.6033, 0.2739], ["O", 0.8963, 0.2804, 0.0895], ["Sr", 0.5522, 0.9256, 0.822], ["O", 0.6743, 0.7177, 0.5772], ["O", 0.6711, 0.4226, 0.0545], ["O", 0.884, 0.5633, 0.0508], ["O", 0.5931, 0.4818, 0.5724], ["Sr", 0.8464, 0.032, 0.5387], ["O", 0.775, 0.2135, 0.548], ["O", 0.8942, 0.1423, 0.8656], ["Sr", 0.2764, 0.7316, 0.7399], ["O", 0.1339, 0.1867, 0.3311], ["O", 0.1665, 0.3311, 0.1], ["O", 0.4079, 0.2828, 0.136], ["O", 0.4635, 0.3449, 0.7703], ["Zn", 0.7759, 0.7823, 0.9405], ["O", 0.6436, 0.2101, 0.1615], ["O", 0.2984, 0.4944, 0.4261], ["Sr", 0.5204, 0.6445, 0.6723], ["O", 0.9445, 0.972, 0.6948], ["O", 0.7265, 0.6794, 0.3518], ["Sr", 0.7256, 0.5635, 0.1781], ["O", 0.0693, 0.0848, 0.0987], ["Zn", 0.9931, 0.8517, 0.4241], ["O", 0.0943, 0.7654, 0.345], ["Sr", 0.7903, 0.4748, 0.9095], ["Zn", 0.0012, 0.1072, 0.7412], ["Zn", 0.6951, 0.5844, 0.4879], ["Sr", 0.1306, 0.951, 0.2331], ["O", 0.3692, 0.5145, 0.0646]]}, "run_times": ["r²SCAN and HSE06 on the channel in our DFT code, 2 runs (3 to 12 atoms): 10 to 58 s each on 16 vCPUs (AMD EPYC).", "melt, quench and vibrations of the glass with PET-MAD, 6 runs (114 atoms): 1,550 to 1,658 s each on 4 vCPUs (AMD EPYC).", "r²SCAN relaxation of the glass in our DFT code, 6 runs (114 atoms): 339 to 932 s each on 16 vCPUs (AMD EPYC).", "levels of the glass in our DFT code, once with HSE06 and twice with dielectric-dependent PBE0, 6 runs (114 atoms): 404 to 827 s each on 16 vCPUs (AMD EPYC, Intel Xeon).", "melt and quench of the film with PET-MAD, 16 runs (146 atoms): 1,194 to 2,770 s each on 4 vCPUs (AMD EPYC, Intel Xeon).", "relaxation of the sheet on the film with PET-MAD and D3, 16 runs (182 atoms): 185 to 622 s each on 4 vCPUs (AMD EPYC, Intel Xeon).", "r²SCAN+rVV10 relaxation of the stack in our DFT code, 16 runs (182 atoms): 108 to 421 s each on 16 vCPUs (AMD EPYC, Intel Xeon)."]}